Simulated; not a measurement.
{"formula": "Mo2O3F", "space_group": "Cmcm", "property": "a calculation that gave no result", "of": {"calculation": "magnetocrystalline anisotropy", "settings": {"functional": "r2SCAN", "self-consistent": false}}, "method": {"name": "magnetocrystalline anisotropy, for the crystal as relaxed in r²SCAN+U (U = 2.7 eV on Mo)", "program": "our DFT code"}, "notes": ["The remaining notes are on the crystal's structure and ground state.", "In r²SCAN+U, our DFT code puts Mo₂O₃, of which our lists have no measured sample, 0.2 eV per Mo below a mixture of Mo and MoO₂, with the metal at its fitted energy. VASP, whose U acts on other orbitals, puts it 0.1 eV above. So the energy of a reaction in which trivalent Mo changes its valence is unsure by a few tenths of an eV per Mo, which can bear on the energy above the hull.", "r²SCAN+U can choose the wrong magnetic order, or give one to a crystal that really has none."], "caution": "The crystal's structure or ground state is in some doubt; see the notes after the results.", "structure": {"cell": {"a": 6.575, "b": 6.873, "c": 6.508}, "sites": [["Mo", "4a", 0, 0, 0], ["Mo", "4c", 0, 0.4738, 0.25], ["O", "4c", 0, 0.1799, 0.25], ["O", "8e", 0.3042, 0, 0], ["F", "4c", 0, 0.7988, 0.25]], "relaxed_in": "r²SCAN+U (U = 2.7 eV on Mo)", "starting_structure": "a calculated one from the Alexandria database"}, "ground_state": {"method": "r²SCAN+U", "program": "our DFT code", "energy_above_hull_meV_per_atom": 42, "magnetic_order": "ferromagnetic"}, "notes_on_the_results": {"notes": ["The anisotropy is not settled, since the spins' response to spin–orbit coupling could not be solved.", "The remaining notes are on the crystal's structure and ground state.", "A U works against bonds between atoms of Mo or W, and favours moments in their place. In this crystal, atoms of Mo or W have moments, and their polyhedra share edges or faces. Not all such neighbours really bond. But if these do, their moments, their couplings and the gap may be false, and a form with shorter bonds may be more stable. An oxide may also seem much more stable than it is: of 36 with such moments, the U lowered the energy above the hull in 28, and by over 100 meV per atom in 11.", "The crystal comes out as a metal with its U, which suits insulators: a U favours moments, and an order of charges or orbitals that would open a gap can be missed."]}, "run_times": {"this_calculation": ["Our DFT code, r²SCAN single point with force-theorem magnetic anisotropy, stopped by an error (12 atoms, 256 k-points, spin-polarised): 19 s on 16 vCPUs (AMD EPYC)."]}}